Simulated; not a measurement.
{"formula": "Ta3W(PO4)6", "space_group": "R3", "property": "band gap and magnetic moments under pressure", "method": {"name": "r²SCAN+U (U = 3 eV on W), from cells of slightly less and more volume with the shape and atoms relaxed, at 0 K", "program": "dft", "known_error": "In our tests of r²SCAN on nine mostly stiff crystals without moments, the gap's dE/d ln V was on average 1.0 eV from the measured one and its dE/dP 7 meV per GPa, though a soft crystal's error per GPa can be many times that, and those tests say nothing of a magnet's slopes."}, "notes": ["The slopes leave out spin–orbit coupling, which can change them.", "The remaining notes are on the crystal's structure and ground state.", "The gap in r²SCAN+U may be too narrow, but a U on Mo or W can also open a gap in a crystal that is really a metal.", "The magnetic orders were compared without spin–orbit coupling, which is strong on W, and can change which is lowest.", "r²SCAN+U can choose the wrong magnetic order, or give one to a crystal that really has none."], "caution": "The crystal's structure or ground state is in some doubt; see the notes after the results.", "values": {"gap_slope_with_pressure_meV_per_GPa": 19.8, "gap_slope_with_log_volume_eV": -1.26, "least_direct_gap_slope_with_log_volume_eV": -1.19, "log_moment_slope_with_log_volume": -0.01, "hydrostatic_bulk_modulus_GPa": 63.4}, "structure": {"cell": {"a": 8.679, "c": 22.36}, "sites": [["Ta", "3a", 0, 0, 0], ["Ta", "3a", 0, 0, 0.2151], ["Ta", "3a", 0, 0, 0.4986], ["W", "3a", 0, 0, 0.7143], ["P", "9b", 0.0048, 0.7208, 0.1067], ["P", "9b", 0.0508, 0.3823, 0.2747], ["O", "9b", -0.004, 0.1867, 0.2622], ["O", "9b", 0.0213, 0.1949, 0.5513], ["O", "9b", 0.0509, 0.847, 0.0526], ["O", "9b", 0.0583, 0.8369, 0.7679], ["O", "9b", 0.1715, 0.444, 0.3277], ["O", "9b", 0.1494, 0.6604, 0.8299], ["O", "9b", 0.1762, 0.4576, 0.6185], ["O", "9b", 0.1611, 0.685, 0.1147]], "relaxed_in": "r²SCAN+U (U = 3 eV on W)", "starting_structure": "a guess, made by putting other elements into a known structure and scaling its cell"}, "ground_state": {"method": "r²SCAN+U", "program": "dft", "energy_above_hull_meV_per_atom": 0, "band_gap_eV": 1.7, "band_gap_with_spin_orbit_eV": 1.48, "magnetic_order": "ferromagnetic", "kind_of_order_is_decided_in_this_method": false}, "notes_on_the_results": {"notes": ["With 2% less and more volume (steps of 0.02 in ln V), and the shape and atoms relaxed, in the same magnetic order, the pressure changes by +1.20 and −1.34 GPa, which is a bulk modulus of 63.4 GPa. Each 1% of volume changes a by 0.20% and c by 0.59%.", "The r²SCAN+U gap changes by +28 meV when squeezed and by −22 meV when stretched, so dE/d ln V is −1.26 eV and dE/dP is 19.8 meV per GPa.", "The least direct gap changes by +27 meV when squeezed and by −21 meV when stretched, so its dE/d ln V is −1.19 eV and its dE/dP is 18.8 meV per GPa.", "The integral of the spin density's size, which is 0.09 μB per atom, changes by +0.01% when squeezed and by −0.03% when stretched, so d ln m/d ln V is −0.01. The net moment doesn't change.", "The remaining notes are on the crystal's structure and ground state.", "The magnetic order is undecided, since the lowest states are too close to rank with confidence. The spins lie 8.7 Å or more apart and hardly couple, so they would be paramagnetic at all but the lowest temperatures."]}, "run_times": {"this_property": ["r²SCAN+U relaxation in a fixed cell, 7 runs (34 atoms, 98 k-points, spin-polarised): from 71 s (4 steps) to 2.5 min (7 steps) on 16 vCPUs (AMD EPYC), summing to 13 min.", "r²SCAN+U single point with band energies, 3 runs (34 atoms, 98 k-points, spin-polarised): from 43 s to 57 s (both of those: bands at 32 k-points) on 16 vCPUs (AMD EPYC), summing to 2.4 min.", "Together these used 4.2 vCPU-hours."]}}